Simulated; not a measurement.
{"formula": "Ti3TaC2As2", "space_group": "P3m1", "property": "Bader charges", "method": {"name": "r²SCAN, with Bader's analysis of the density", "program": "our DFT code", "known_error": "In our tests on over 100 crystals, our DFT code's and VASP's mean charges of an element differed by 0.01 e in the median, and by about 0.3 e at most, in perchlorates, where our DFT code's match a calculation with all the electrons."}, "notes": ["A Bader charge is not an oxidation state: in a salt it's usually smaller, and in an alloy it also counts how the atoms share the space.", "Our own script averages the atoms' charges, and gives any maximum of the density on a bond between two like atoms of a non-metal or metalloid to those atoms.", "Electrons between the atoms, as in an electride, count as an atom's unless the density has a maximum there.", "The values leave out spin–orbit coupling."], "structure": {"cell": {"a": 3.245, "c": 11.832}, "sites": [["Ti", "1a", 0, 0, 0], ["Ti", "1a", 0, 0, 0.306], ["Ti", "1b", "1/3", "2/3", 0.4966], ["Ta", "1b", "1/3", "2/3", 0.8068], ["C", "1c", "2/3", "1/3", 0.4013], ["C", "1c", "2/3", "1/3", 0.9059], ["As", "1a", 0, 0, 0.6498], ["As", "1b", "1/3", "2/3", 0.1532]], "relaxed_in": "r²SCAN", "starting_structure": "a calculated one from the Open Quantum Materials Database"}, "values": {"mean_charges_e": {"Ti": 1.6, "Ta": 1.64, "C": -2.01, "As": -1.2}, "mean_basin_volumes_Å3": {"Ti": 9.0, "Ta": 12.4, "C": 13.4, "As": 20.9}}, "ground_state": {"method": "r²SCAN", "program": "our DFT code", "energy_above_hull_meV_per_atom": 31, "magnetic_order": "none"}, "run_times": {"this_property": ["Our DFT code, r²SCAN single point with Bader charges (8 atoms, 972 k-points): 39 s on 4 vCPUs (AMD EPYC)."]}}